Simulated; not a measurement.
{"formula": "AgCo2F6", "space_group": "P-1", "property": "electronic permittivity and Born charges", "method": {"name": "HSE06 perturbation theory, with the ions held, on the structure from r²SCAN+U (U = 2.3 eV on Co), in its magnetic order", "program": "dft", "known_error": "In our tests of HSE06 on 15 magnetic insulators, beside four in which it gave no value or didn't finish, the electronic permittivity was typically 6% from the measured one, and no crystal's mean error was much over 10%, except in two compounds of Eu, whose values were 20 and 51% too high, but no tested crystal had a moment on a 4d or 5d metal."}, "notes": ["The indices and the reflectance, at normal incidence, hold well below the gap and above the vibrations, and the polarisability is by Clausius and Mossotti's relation. A single permittivity is a mean over directions, and the single index and the reflectance follow from the mean electronic permittivity. The principal indices are listed lowest first, and the birefringence is their spread.", "Tensors have x along a and y in the plane of a and b, and a Born tensor is that of the atom at its site's listed position, with a row for each direction of the field. An element's sites are numbered in the structure's order.", "The structure's stability wasn't tested in HSE06.", "The remaining notes are on the crystal's structure and ground state.", "r²SCAN+U can choose the wrong magnetic order, or give one to a crystal that really has none."], "caution": "Some of these results are doubtful; see the notes after them.", "values": {"electronic_permittivity": 5.51, "refractive_index": 2.35, "principal_refractive_indices": [1.654, 1.94, 3.167], "birefringence": 1.514, "reflectance_below_the_gap": 0.162, "electronic_polarisability_Å3_per_formula_unit": 16.5, "electronic_permittivity_tensor": [[5.93, -2.29, 2.22], [-2.29, 6.15, -2.14], [2.22, -2.14, 4.45]], "born_charges_e": [{"site": "Ag", "mean": 2.66, "tensor": [[2.95, -0.01, 0.67], [-0.32, 2.67, -0.63], [0.59, -0.53, 2.37]]}, {"site": "Co", "mean": 2.15, "tensor": [[2.0, 0.3, -0.1], [0.14, 2.22, 0.04], [-0.03, 0.05, 2.21]]}, {"site": "F1", "mean": -0.95, "tensor": [[-1.1, -0.37, -0.86], [0.32, -0.28, 0.47], [-0.5, -0.36, -1.46]]}, {"site": "F2", "mean": -1.06, "tensor": [[-1.2, -0.73, 0.51], [-0.54, -1.29, -0.59], [0.03, -0.03, -0.7]]}, {"site": "F3", "mean": -1.47, "tensor": [[-1.18, 0.8, 0.12], [0.24, -1.98, 0.38], [0.21, 0.61, -1.24]]}]}, "structure": {"cell": {"a": 4.713, "b": 5.225, "c": 5.282, "alpha": 117.65, "beta": 92.86, "gamma": 90.95}, "sites": [["Ag", "1a", 0, 0, 0], ["Co", "2i", 0.4985, 0.6647, 0.3298], ["F", "2i", 0.2708, 0.9916, 0.3416], ["F", "2i", 0.275, 0.3387, 0.9862], ["F", "2i", 0.2795, 0.6357, 0.6308]], "relaxed_in": "r²SCAN+U (U = 2.3 eV on Co)", "starting_structure": "a calculated one from the Alexandria database"}, "ground_state": {"method": "r²SCAN+U", "program": "dft", "energy_above_hull_meV_per_atom": 38, "magnetic_order": "antiferromagnetic"}, "notes_on_the_results": {"notes": ["Where the gap without exact exchange is narrow or closed, as it is here, HSE06's electronic permittivity can be far off.", "The remaining notes are on the crystal's structure and ground state.", "The crystal's relaxation began in space group P-31m with 9 atoms in the primitive cell, and didn't keep that symmetry.", "The crystal has moments on Ag, which has no U, and in our tests on such compounds so narrow a gap in r²SCAN+U was typically a seventh of HSE06's."]}, "run_times": {"this_property": ["HSE06 single point (18 atoms, 40 k-points, spin-polarised): 13 min on 16 vCPUs (Intel Xeon).", "HSE06 DFPT permittivity and Born charges with their ground state (18 atoms, 40 k-points, further k-points of its own for the field's response, spin-polarised): 29 min on 32 vCPUs (Intel Xeon).", "Together these used 19 vCPU-hours."]}}